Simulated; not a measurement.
{"title": "Selective deposition: HfCp(OMe)₃ [(cyclopentadienyl)trimethoxohafnium] on a layer of the inhibitor Hacac [acetylacetone (enol)] on bare Cu(111)", "layer": {"each_molecule_binds_by": "Hacac → C₅H₇O₂* + ½ H₂", "molecules_in_the_full_cell": 4, "molecules_per_nm2": 2.7, "note": "The layer is taken as given here, whether or not it would form and last at a process's temperature."}, "notation": "A star marks what is bound to the surface, and an inhibitor's group is written as its formula in square brackets.", "series": [{"series": "Selective deposition: HfCp(OMe)₃ [(cyclopentadienyl)trimethoxohafnium] on a layer of Hacac [acetylacetone (enol)] on each surface", "what_changes": "the surface"}, {"series": "Selective deposition: each precursor on a layer of Hacac [acetylacetone (enol)] on bare Cu(111)", "what_changes": "the precursor"}, {"series": "Selective deposition: HfCp(OMe)₃ [(cyclopentadienyl)trimethoxohafnium] on a layer of each inhibitor on bare Cu(111)", "what_changes": "the inhibitor"}], "method": {"slab": "The slab was cut from the bulk crystal, with 4 atomic layers. The lowest 2 are held at the bulk's places. Its pattern was then repeated in a wider cell. Learned potentials proposed the layer's packing. For this record DFT relaxed all but the 54 held atoms of the slab's 164 (Cu₁₀₈C₂₀H₂₈O₈), in a periodic cell of 13.08 by 13.08 Å at 120° (1.48 nm²) that is 27.5 Å high. Those atoms and that height are the full layer's.", "dft": "Plane-wave PAW DFT, with a cutoff of 540 eV (around which the plane waves fade out), a 2×2 mesh of k-points shifted from Γ by 0.5 and 0.5 of a step, Gaussian smearing of 0.2 eV and a dipole correction. Each gas is one molecule in a box, at the same cutoff. Structures were converged on r²SCAN+rVV10's own forces, to 0.05 eV/Å, or at worst 0.1, unless a doubt says otherwise, by our optimiser, in which a learned potential only chooses the next point. Each energy is then a single point with a search for lower electronic states, magnetic ones included. The values in optB88-vdW and rev-vdW-DF2 are such single points on r²SCAN+rVV10's structures, and not those methods' own minima or saddles.", "search": "The structures were proposed by the potential PET-MAD (PET-MAD-S 1.6, learned from r²SCAN without spin), with D3(BJ) added. For binding, the whole precursor was dropped on the layer from up to 30 starts, and the lowest were briefly annealed with the layer. A reaction's own start counts as bound too, unless the potential's way in to it has a hump that would hinder it. A lower start behind such a hump is noted, or listed as a reaction if it binds by over 1.8 eV. Each search's energies count from the lowest, in DFT, of a few forms of the layer alone, among them any lower one that it had itself made. These reactions were searched, unless a note says otherwise: the sort that is fastest on the clean face and up to two others, at the roomiest places that the layer leaves, and the likeliest of a few sorts of attack on the inhibitor. For each, the precursor was lowered into the layer from up to 30 starts, held with its bonds half made, and annealed. The lowest structures were climbed to saddles, or scanned along those bonds. Where the top was low, the precursor was also drawn back out by stages, to look for a higher point on its way in. DFT then converged the best path's top and its products, but didn't follow the path between them. A saddle has a negative curvature in DFT along the reacting bonds, and may have soft unstable motions besides. Where none was reached, the top is a structure that springs held, without the springs' energy, which can lie above or below the true saddle. Where the way in has a top too, the values are for the one whose free energy at 500 K is estimated to be higher, and each rate takes whichever is higher by its own method and temperature. A second learned potential also annealed some of the best structures, and its structure is used where DFT found that clearly lower. A lower pose or path, or another reaction altogether, may exist.", "warnings": "The optimiser's points go through the program's interface for dynamics, which can warn of a trajectory's energy whenever the search jumps to an unrelated structure. A real change of electronic state at a given structure shows against its single point, and is then listed as a doubt.", "states": "All of these are r²SCAN+rVV10's, unless a key names another method. An atom's number is its place in the cell, and a bonded neighbour is any atom within about 1.3 times the sum of the covalent radii, which at a saddle can be a mere contact. Energies count from the surface before the step, with any arriving gas far away. The dipole is the whole cell's, and is positive where its positive end is on top. The room above a site is the mean distance to the inhibitors' nearest heavy atom from points 1.5, 3 and 4.5 Å above it, each counted up to 6 Å. Positions are those of the precursor and the atoms that hold it, with the vacuum along +z.", "rates": "Rates are by transition-state theory, from each named method's energies on r²SCAN+rVV10's structures, with a value for each temperature. The spread is the range of the methods' logarithms. rev-vdW-DF2 and optB88-vdW are close kin, so their agreement shows little. Gases are ideal, with their translation, rigid rotation, symmetry number and spin. Estimated vibrations come from a rule of ours, which turns a gas's rigid motions into soft vibrations and is fitted to calculated ones, so their prefactors are only typical ones. On 919 calculated states, most of them outside that fit, it misses the free energy's thermal part by 12% on average (about 13-fold in a rate at 280 °C), and by far more with bulky ligands, so it's shifted to match a like calculated state where there is one. For a bulky precursor that is bonded or reacting on an insulator's layer, that shift instead comes from fits of ours to how tightly its structure is held, made on about 4,000 calculated states. With each face left out in turn, they miss those states' thermal part by 5% on average (about threefold in a rate at 250 °C). They're less sure in the most crowded states, and at a top that is no saddle. On a conductor's layer the same fits are used, and are less sure, since they were made on insulators. They're corrected there by half of their mean miss on the clean face, for that precursor or else for others. Every site is taken to cover 0.2 nm², to match the calculated one, to ignore its neighbours and to trap each molecule that strikes it while it's empty. Desorption follows from that by detailed balance. “At once” marks a constant over kT/h, about 10¹³ s⁻¹, where this theory fails and no spread is given. A reaction's rate is how fast an unreacted site is converted for good, if that were its only reaction. A product can fall back until its by-product leaves, or until a further step uses it up, which is assumed to take a second. Only the time that a site spends unreacted is counted, so a rate can exceed that step's. The rate includes the wait for a molecule, so it can't exceed the collisions, and methods that all reach that limit may still differ on the barrier. Tunnelling, other conformers and a weakly bound molecule's free gliding are left out, so the spread isn't the whole error. These are single steps on an ideal face, and not rates of growth."}, "known_errors": ["A second check judged r²SCAN+rVV10's mean errors by pass marks that we fixed beforehand. Its measurements are mostly of small molecules, and its desorptions mostly of weakly bound ones, near 200 K. The 55 free-energy barriers to desorption from metals were 22% off, mostly too high, which passes, but is no better than guessing one value for all (rev-vdW-DF2 was 30% off, mostly too low, and misses). Without Au and Ag r²SCAN+rVV10's error is 32%, which would miss. The 31 on bare oxides and graphite were 18% off, which passes (rev-vdW-DF2 was 29% off, and misses). The 20 prefactors of desorption were 1.5 decades off, mostly too high, which only just passes, but is no better than guessing one value for all. The 16 free-energy barriers to a first reaction on metals were 26% off, mostly too low, which misses (rev-vdW-DF2 was 26% off, mostly too low, and misses). The 14 free-energy barriers to a layer's decomposition on metals were 51% off, mostly too high, which misses, and is no better than guessing one value for all (rev-vdW-DF2 was 50% off, and misses). The worst was four times too high, in a perfect layer that left its fragments no free site, and 3 more layers gave no value. The 10 chances that a precursor reacts at a collision were 4.2 decades off, too high in 8, which misses, and is no better than guessing one value for all (rev-vdW-DF2 was 4.0 decades off, too high in 8, and misses). About half of those references are our estimates from the dose that saturates a face, whereas the calculation is for its best site. The 12 chances that H₂ or CH₄ reacts at a collision with a metal were 1.6 decades off, too high in 12, which passes (rev-vdW-DF2 was 1.0 decades off, too high in 10, and passes). The 43 full layers' densities were 27% off, which misses. On metals the outcome was right for 42 of 43 molecules that react on heating, and 18 of 27 that leave whole, which misses. Another 5 of its slowest cases hadn't ended. No rate was checked for a precursor of Mo, Ru or Hf, on a native oxide, or for any precursor on a layer.", "The layer is one packing in a small periodic cell, on an ideal slab, and a missing molecule repeats in every cell. A real layer has a range of gaps, and boundaries and dirt, and can spread aside to make room. A co-reactant can also change it, as by hydrolysing a silane's remaining ligands. So these numbers don't say whether a real film grows. No barrier in a layer has been checked against a measurement.", "Forty cases on layers were searched again, from another seed and with twice the effort. In r²SCAN+rVV10, 76 bound states moved by 0.06 eV on average (5% of the binding), and three were lower by 0.2 to 0.9 eV. 126 reactions' tops moved by 0.15 eV (13% of their mean distance from the gas's level): 12 were lower by 0.2 to 1.3 eV, and 14 higher by 0.2 to 1.0. Both searches share their potentials and their rules for sites, and can miss the same path.", "Outside the rates, energies are electronic ones, extrapolated to no smearing, with no zero-point, thermal or entropy terms and no spin–orbit coupling. They hold for this slab and coverage, and the slab's size wasn't varied for this case.", "These are calculated steps on ideal slabs, and no forecast of whether or where a film grows, even where the methods agree. A rule that we built on such steps called 22 of 50 published cases of selective deposition rightly (44%), where always saying “no selectivity” gets 25."], "on_the_full_layer": {"the_layer_alone": {"room_above_the_roomiest_site_Å": 2.5, "work_function_eV": 3.07, "dipole_e_Å": 1.56}, "binding": {"doubts": ["Some of these results are doubtful; see the notes after them."], "value": {"quantity": "adsorption energy of the whole precursor, which is negative where it binds", "eV": {"r²SCAN+rVV10": -0.64, "optB88-vdW": -0.82, "rev-vdW-DF2": -0.46}, "agreement": "The slab's 3 methods with dispersion agree on the sign, and span 0.36 eV, or 56% of r²SCAN+rVV10's value."}, "held_by": "no bond or hydrogen bond, going by distances", "shortest_distances_Å": {"its C to the face's Cu": 2.87}, "height_of_its_Hf_above_the_undisturbed_layer's_highest_heavy_atom_Å": 1.6, "bader_charge_of_the_bound_molecule_e": -0.03, "notes_on_the_results": {"doubts": ["The search moved inhibitors by up to 3.4 Å across the face, and the energies include that. No barrier to those moves was calculated, so the layer may block more than this shows."]}}, "reactions": [{"sort": "scission of its Hf–OMe bond", "equation": "HfCp(OMe)₃ → Hf(C₅H₅)(OMe)₂* + OMe*"}, {"sort": "scission of its Hf–C₅H₅ bond", "equation": "HfCp(OMe)₃ → Hf(OMe)₃* + C₅H₅*", "outcome": "Its products didn't keep their bonds as DFT relaxed them."}, {"sort": "an attack at the O that anchors the inhibitor, with a ligand going to the face's Cu", "equation": "[C₅H₇O₂]* + HfCp(OMe)₃ → OMe* + [C₅H₇O₂]Hf(C₅H₅)(OMe)₂*"}], "not_searched": ["The clean face's reaction HfCp(OMe)₃ → C₈H₁₃HfO₃* + H*, by C–H scission wasn't searched here."], "rates": {"celsius": [150, 250, 350], "gas_pressure_Pa": 10, "log10_collisions_with_a_site_per_second": [4.1, 4.1, 4.1], "the_whole_molecule": {"vibrations": "estimated", "entropy_of_adsorption_J_per_mol_K_at_250_C_and_1_bar": -200, "desorption": {"log10_rate_constant_per_second": {"r²SCAN+rVV10": [12.0, "at once", "at once"], "rev-vdW-DF2": ["at once", "at once", "at once"], "optB88-vdW": [9.9, 11.5, 12.6]}}, "log10_share_of_sites_taken_if_it_did_not_react": {"r²SCAN+rVV10": [-7.8, -9.1, -10.0], "rev-vdW-DF2": [-10.1, -10.9, -11.5], "optB88-vdW": [-5.8, -7.4, -8.6], "spread": [4.3, 3.5, 2.9]}}, "reactions": [{"equation": "HfCp(OMe)₃ → Hf(C₅H₅)(OMe)₂* + OMe*"}, {"equation": "[C₅H₇O₂]* + HfCp(OMe)₃ → OMe* + [C₅H₇O₂]Hf(C₅H₅)(OMe)₂*, where the inhibitor's group is in square brackets", "vibrations": "estimated", "over_its_transition_state_from_the_bound_molecule": {"log10_prefactor_per_second_at_250_C": 8.6, "log10_rate_constant_per_second": {"r²SCAN+rVV10": [-1.8, 0.2, 1.5], "rev-vdW-DF2": [-2.0, 0.0, 1.4], "optB88-vdW": [-2.2, -0.1, 1.3], "spread": [0.4, 0.3, 0.2]}}, "log10_rate_per_site_per_second_if_it_were_the_only_reaction": {"r²SCAN+rVV10": [-9.7, -9.4, -10.5], "rev-vdW-DF2": [-12.1, -11.0, -11.3], "optB88-vdW": [-8.0, -7.9, -9.2], "spread": [4.1, 3.1, 2.1]}}]}}, "run_times": ["annealing of the layer with the learned potential PET-MAD and D3(BJ), 2 runs (150 to 164 atoms): 570 to 746 s each on 16 vCPUs (AMD EPYC).", "search for the precursor's poses on the layer with the learned potential PET-MAD and D3(BJ), 2 runs (176 to 190 atoms): 1,789 to 1,839 s each on 16 vCPUs (AMD EPYC).", "search for the precursor's reaction in the layer with the learned potential PET-MAD and D3(BJ), 4 runs (176 to 190 atoms): 3,284 to 6,119 s each on 16 vCPUs (AMD EPYC, Intel Xeon).", "r²SCAN+rVV10 relaxation of a molecule in the DFT code, with the learned potential PET-MAD choosing the steps (26 atoms): 70 s on 16 vCPUs (AMD EPYC).", "r²SCAN+rVV10 single point of a molecule in the DFT code, with a search for lower electronic states (26 atoms): 55 s on 16 vCPUs (AMD EPYC).", "r²SCAN+rVV10 relaxation, with the learned potential PET-MAD choosing the steps, 15 runs (150 to 190 atoms): 105 to 2,311 s each on 16 vCPUs (AMD EPYC, Intel Xeon).", "anneals by molecular dynamics, and relaxations with a learned potential, and not DFT, 8 runs (176 to 190 atoms): 170 to 216 s each on one shared H100.", "r²SCAN+rVV10 single point, with a search for lower electronic states, 11 runs (150 to 190 atoms): 1,231 to 5,481 s each on 16 vCPUs (AMD EPYC, Intel Xeon).", "r²SCAN+rVV10 search for a saddle in the DFT code, with the learned potential PET-MAD choosing the steps, 6 runs (176 to 190 atoms): 708 to 8,300 s each on 16 vCPUs (AMD EPYC, Intel Xeon).", "rev-vdW-DF2 single point, with a search for lower electronic states, 6 runs (150 to 190 atoms): 577 to 4,232 s each on 16 vCPUs (AMD EPYC, Intel Xeon).", "optB88-vdW single point, with a search for lower electronic states, 7 runs (150 to 190 atoms): 563 to 4,355 s each on 16 vCPUs (AMD EPYC, Intel Xeon).", "rev-vdW-DF2 single point of a molecule in the DFT code, with a search for lower electronic states (26 atoms): 46 s on 16 vCPUs (AMD EPYC).", "optB88-vdW single point of a molecule in the DFT code, with a search for lower electronic states (26 atoms): 306 s on 16 vCPUs (Intel Xeon).", "a run of the DFT code that needed more memory, 9 runs (190 atoms): 943 to 2,151 s each on 16 vCPUs (AMD EPYC, Intel Xeon).", "rev-vdW-DF2 single point, with a search for lower electronic states, 5 runs (190 atoms): 416 to 1,393 s each on 32 vCPUs (AMD EPYC, Intel Xeon).", "optB88-vdW single point, with a search for lower electronic states, 4 runs (190 atoms): 773 to 1,365 s each on 32 vCPUs (Intel Xeon)."]}